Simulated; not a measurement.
{"material": "Ti(0001) on KBr(001) (rock salt structure)", "family": "metal films on oxides and halides", "design": {"metal": "Ti(0001)", "substrate": "KBr(001)"}, "interface": "Ti(0001) on KBr(001) (rock salt structure)", "metal_structure": "hcp", "model": "A clean film on a clean face, at 0 K. It is strained to a common cell with at least six of its atoms to a layer, and never to a smaller one or a multiple of that, even where the two lattices match, so it usually meets the face at many different sites. The work of adhesion is the work to part them, or twice the metal's surface energy if that is less. The contact angle follows from it by the Young–Dupré equation.", "method": "r²SCAN+rVV10 with PAW at 450 eV, in the DFT code. The learned potential PET-MAD searched for the face's reconstruction and the film's placing, and DFT relaxed the lowest that it found, with the ceramic's lower half held and the film's outer layers rigid. There is no dipole correction. Each material's crystal and surface energy, and an insulator's band edges, were calculated once beforehand, and aren't among this design's timed runs.", "check_against_measurements": {"summary": "The work of adhesion was compared with published wetting, mostly read at second hand (Harding 1970, Ogino 1973, Li 1992, Gladkikh 2015, and others). Nearly all is of liquid drops, whose works were divided by 0.78, the median ratio of the liquids' measured tensions to the calculated surface energies. On 46 pairs, changes were 0.73 J/m² off, against 0.84 for predicting none, but changes of substrate alone were no better than predicting none, and Fe, Co and Ni on silica came out about 1 J/m² too low. So the least change is supported only for a change of metal. A single contact angle, fitted to all pairs, does better, at 0.60. Pairs that reacted in the laboratory were left out, though some are allowed here, such as Ti on MgO. The angle was not scored, and the height and the barrier are unchecked. Three pairs that were found later, on Y₂O₃ and BaTiO₃, were missed by 0.4 to 0.6 J/m², and leave those figures nearly as they are. Only 16 of the listed crystals were compared, so the rest are unchecked, as are films of Sb, Bi and compounds.", "properties": {"work of adhesion": {"bar": "missed, with an error in a change of 0.73 J/m² where at most 0.45 was allowed, and 73% of signs right where 80% were needed", "least_change_taken_as_resolved": "0.8 J/m²"}}, "failed": {"a work of adhesion's change between two substrates": "an error in a change of 0.68 J/m², against a bar of 0.45 and 0.60 for predicting no change"}}, "warnings": ["A barrier below about 1 eV may be no barrier at all, since r²SCAN's Fermi level stops near its own conduction edge, which lies up to 0.8 eV below HSE06's."], "work_of_adhesion_J_per_m2": 0.62, "work_to_part_J_per_m2": 0.62, "work_to_part_before_sides_relax_J_per_m2": 0.85, "work_to_part_by_PET_MAD_J_per_m2": 0.37, "given_back_as_sides_relax_J_per_m2": {"film": 0.09, "ceramic": 0.14}, "contact_angle_degrees": 138, "metal_surface_energy_J_per_m2": 2.4, "ceramic_surface_energy_mean_of_both_faces_J_per_m2": 0.19, "first_layer_above_highest_ceramic_atom_angstrom": 2.22, "first_layer_to_nearest_ceramic_atom": {"Ti–Br": {"least_angstrom": 2.81, "mean_angstrom": 3.43, "film_atoms": 15, "film_atoms_near_the_least": 9, "near_means_within_angstrom": 0.35}, "Ti–K": {"least_angstrom": 3.43, "mean_angstrom": 3.76, "film_atoms": 15, "film_atoms_near_the_least": 7, "near_means_within_angstrom": 0.35}}, "in_the_top_angstrom_of_a_cell_of_the_bare_face": "1 Br and 1 K", "area_angstrom2": 106.8, "film_principal_strains": [-0.0016, -0.0393], "angle_as_laid_between_film_shortest_in_plane_bond_and_face_shortest_repeat_degrees": 12.5, "k_mesh": [3, 3, 1], "electron_barrier_with_HSE06_edges_eV": 0.89, "ceramic_HSE06_gap_on_its_mesh_eV": 5.69, "barrier_range_over_the_middle_atoms_eV": 0.39, "barrier_definition": "The bulk's HSE06 conduction edge, lined up on the electrostatic potential at the slab's middle atoms, less the slab's r²SCAN+rVV10 Fermi level. The range is the span of those atoms' line-ups. That span is between single sites of a thin, relaxed slab, and isn't the mean's error. In 173 test designs the innermost atoms alone moved the mean by at most about 0.25 eV.", "bulk_HSE06_and_r2SCAN_edges_seconds_on_16_CPUs": 6, "crystals": ["KBr is indexed in Fm-3m, with a = 6.537 Å, as DFT relaxed it. It started from the Crystallography Open Database's entry 9008650, which PET-MAD relaxed first."], "structure_relaxed_by_PET_MAD": {"cell_angstrom": [[4.622, 9.244, 0.0], [-9.244, 4.622, 0.0], [0.0, 0.0, 27.957]], "elements": ["Br", "Br", "Br", "Br", "Br", "K", "K", "K", "K", "K", "Br", "Br", "Br", "Br", "Br", "K", "K", "K", "K", "K", "Br", "Br", "Br", "Br", "Br", "K", "K", "K", "K", "K", "Ti", "Ti", "Ti", "Ti", "Ti", "Ti", "Ti", "Ti", "Ti", "Ti", "Ti", "Ti", "Ti", "Ti", "Ti", "Ti", "Ti", "Ti", "Ti", "Ti", "Ti", "Ti", "Ti", "Ti", "Ti", "Ti", "Ti", "Ti", "Ti", "Ti", "Ti", "Ti", "Ti", "Ti", "Ti", "Ti", "Ti", "Ti", "Ti", "Ti", "Ti", "Ti", "Ti", "Ti", "Ti", "Ti", "Ti", "Ti", "Ti", "Ti", "Ti", "Ti", "Ti", "Ti", "Ti", "Ti", "Ti", "Ti", "Ti", "Ti"], "positions_angstrom": [[-2.311, 6.929, 5.5], [-2.311, 11.551, 5.5], [-6.933, 6.929, 5.5], [2.312, 6.929, 5.5], [-2.311, 2.307, 5.5], [-4.62, 4.617, 5.517], [-4.62, 9.239, 5.517], [-4.62, 13.861, 5.517], [0.002, 4.617, 5.517], [0.002, 9.239, 5.517], [-4.622, 4.622, 8.8], [-4.622, 9.244, 8.8], [0.0, 0.0, 8.8], [-0.0, 4.622, 8.8], [-0.0, 9.244, 8.8], [-2.311, 6.933, 8.8], [-2.311, 11.555, 8.8], [-6.933, 6.933, 8.8], [2.311, 6.933, 8.8], [-2.311, 2.311, 8.8], [-2.457, 6.965, 12.059], [-2.155, 11.621, 12.067], [-7.294, 7.132, 13.268], [2.323, 6.625, 12.077], [-2.348, 2.535, 13.203], [-4.755, 4.781, 12.176], [-4.436, 9.358, 12.08], [-9.35, 4.391, 12.148], [-0.2, 4.75, 12.076], [0.014, 9.112, 12.169], [-1.122, 1.426, 15.425], [-1.93, 4.334, 15.432], [-4.82, 4.861, 15.678], [-7.46, 5.393, 15.389], [-0.18, 6.399, 15.554], [-2.859, 7.036, 14.919], [-5.525, 7.507, 15.41], [0.852, 3.844, 15.472], [1.7, 8.649, 15.64], [-1.181, 9.264, 15.611], [-4.038, 9.77, 15.598], [2.553, 6.091, 14.915], [0.585, 11.316, 15.382], [-2.159, 11.867, 14.92], [-4.813, 12.598, 15.626], [0.555, 2.063, 17.584], [-0.377, 4.773, 17.773], [-3.102, 5.494, 17.647], [-5.996, 6.117, 17.776], [1.516, 6.91, 17.657], [-1.299, 7.579, 17.73], [-4.006, 8.143, 17.663], [-6.715, 8.898, 17.533], [3.338, 9.192, 17.807], [0.527, 9.744, 17.78], [-2.282, 10.457, 17.669], [-5.038, 10.994, 17.801], [-2.308, 2.676, 17.578], [-5.05, 3.22, 17.719], [-3.096, 13.172, 17.688], [-1.093, 1.501, 20.144], [-2.018, 4.274, 20.144], [-4.791, 4.891, 20.144], [-7.564, 5.507, 20.144], [-0.169, 6.431, 20.144], [-2.942, 7.048, 20.144], [-5.715, 7.664, 20.144], [0.756, 3.658, 20.144], [1.68, 8.588, 20.144], [-1.093, 9.205, 20.144], [-3.866, 9.821, 20.144], [2.605, 5.815, 20.144], [0.756, 11.362, 20.144], [-2.018, 11.978, 20.144], [-4.791, 12.594, 20.144], [0.448, 2.015, 22.457], [-0.477, 4.788, 22.457], [-3.25, 5.404, 22.457], [-6.023, 6.02, 22.457], [1.372, 6.945, 22.457], [-1.401, 7.561, 22.457], [-4.174, 8.177, 22.457], [-6.948, 8.794, 22.457], [3.221, 9.102, 22.457], [0.448, 9.718, 22.457], [-2.326, 10.334, 22.457], [-5.099, 10.951, 22.457], [-2.326, 2.631, 22.457], [-5.099, 3.247, 22.457], [-3.25, 13.108, 22.457]]}, "structure_relaxed_by_DFT": {"cell_angstrom": [[4.622, 9.244, 0.0], [-9.244, 4.622, 0.0], [0.0, 0.0, 27.957]], "elements": ["Br", "Br", "Br", "Br", "Br", "K", "K", "K", "K", "K", "Br", "Br", "Br", "Br", "Br", "K", "K", "K", "K", "K", "Br", "Br", "Br", "Br", "Br", "K", "K", "K", "K", "K", "Ti", "Ti", "Ti", "Ti", "Ti", "Ti", "Ti", "Ti", "Ti", "Ti", "Ti", "Ti", "Ti", "Ti", "Ti", "Ti", "Ti", "Ti", "Ti", "Ti", "Ti", "Ti", "Ti", "Ti", "Ti", "Ti", "Ti", "Ti", "Ti", "Ti", "Ti", "Ti", "Ti", "Ti", "Ti", "Ti", "Ti", "Ti", "Ti", "Ti", "Ti", "Ti", "Ti", "Ti", "Ti", "Ti", "Ti", "Ti", "Ti", "Ti", "Ti", "Ti", "Ti", "Ti", "Ti", "Ti", "Ti", "Ti", "Ti", "Ti"], "positions_angstrom": [[-2.311, 6.929, 5.5], [-2.311, 11.551, 5.5], [-6.933, 6.929, 5.5], [2.312, 6.929, 5.5], [-2.311, 2.307, 5.5], [-4.62, 4.617, 5.517], [-4.62, 9.239, 5.517], [-4.62, 13.861, 5.517], [0.002, 4.617, 5.517], [0.002, 9.239, 5.517], [-4.622, 4.622, 8.8], [-4.622, 9.244, 8.8], [0.0, 0.0, 8.8], [0.0, 4.622, 8.8], [0.0, 9.244, 8.8], [-2.311, 6.933, 8.8], [-2.311, 11.555, 8.8], [-6.933, 6.933, 8.8], [2.311, 6.933, 8.8], [-2.311, 2.311, 8.8], [-2.44, 6.987, 12.065], [-2.171, 11.688, 12.077], [-7.264, 7.094, 13.149], [2.348, 6.686, 12.072], [-2.298, 2.54, 13.018], [-4.728, 4.809, 12.217], [-4.426, 9.384, 12.086], [-9.367, 4.458, 12.167], [-0.148, 4.782, 12.063], [0.02, 9.167, 12.199], [-1.132, 1.472, 15.397], [-1.886, 4.33, 15.373], [-4.765, 4.856, 15.643], [-7.46, 5.354, 15.378], [-0.107, 6.392, 15.493], [-2.786, 7.06, 14.917], [-5.468, 7.524, 15.409], [0.903, 3.808, 15.43], [1.714, 8.628, 15.578], [-1.142, 9.253, 15.598], [-3.988, 9.768, 15.572], [2.588, 6.108, 14.911], [0.633, 11.32, 15.366], [-2.117, 11.858, 14.883], [-4.752, 12.597, 15.582], [0.589, 2.073, 17.522], [-0.358, 4.762, 17.729], [-3.064, 5.509, 17.6], [-5.996, 6.131, 17.716], [1.529, 6.898, 17.627], [-1.283, 7.545, 17.662], [-3.951, 8.114, 17.627], [-6.676, 8.932, 17.495], [3.345, 9.197, 17.723], [0.583, 9.768, 17.718], [-2.287, 10.514, 17.622], [-5.059, 11.032, 17.736], [-2.307, 2.734, 17.541], [-5.047, 3.197, 17.66], [-3.057, 13.169, 17.662], [-1.121, 1.484, 20.088], [-2.046, 4.257, 20.088], [-4.819, 4.874, 20.088], [-7.592, 5.49, 20.088], [-0.197, 6.414, 20.088], [-2.97, 7.031, 20.088], [-5.743, 7.647, 20.088], [0.728, 3.641, 20.088], [1.652, 8.571, 20.088], [-1.121, 9.188, 20.088], [-3.895, 9.804, 20.088], [2.576, 5.798, 20.088], [0.728, 11.345, 20.088], [-2.046, 11.961, 20.088], [-4.819, 12.577, 20.088], [0.419, 1.998, 22.401], [-0.505, 4.771, 22.401], [-3.278, 5.387, 22.401], [-6.052, 6.004, 22.401], [1.344, 6.928, 22.401], [-1.429, 7.544, 22.401], [-4.203, 8.161, 22.401], [-6.976, 8.777, 22.401], [3.193, 9.085, 22.401], [0.419, 9.701, 22.401], [-2.354, 10.318, 22.401], [-5.127, 10.934, 22.401], [-2.354, 2.614, 22.401], [-5.127, 3.23, 22.401], [-3.278, 13.091, 22.401]]}, "notes_on_the_results": {"warnings": ["The ceramic's top, from which the height is taken, is at its highest Br, and 1.06 Å above the bare face's. Of the atoms in its outer 1 Å, 2 of 5 Br have risen by 0.93 to 1.07 Å and 3 of 5 K have risen by 0.13 to 0.17 Å. The rest have kept their heights within 0.1 Å.", "The ceramic itself would cleave for less than the work of adhesion, at 0.37 J/m²."]}, "run_times": ["search of a film's placings with PET-MAD (90 atoms): 51 s on 16 vCPUs (AMD EPYC).", "r²SCAN+rVV10 relaxation of a slab, 5 runs (30 to 90 atoms): 19 to 317 s each on 16 vCPUs (AMD EPYC).", "r²SCAN+rVV10 levels of a slab (90 atoms): 130 s on 16 vCPUs (AMD EPYC)."]}